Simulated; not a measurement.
{"formula": "LaAuSn2", "space_group": "Immm", "property": "orbital make-up of the electronic states", "method": {"name": "r²SCAN, with Löwdin's projections of the states", "program": "our DFT code", "known_error": "In our tests on 61 crystals, our DFT code and VASP agreed within 0.05 eV on a centre and 1 point on a share nine times in ten, but another choice of orbitals often changes a share by 10 to 60% of itself, and typically moves a centre by 0.1 eV, or by 0.3 for an early metal's d and 0.7 for a metal's p."}, "notes": ["Our DFT code projects the states on free atoms' orbitals, made orthogonal by Löwdin's method, and our own script averages over energy, so counts and shares are approximate.", "A shell's centre is the mean energy of the middle 80% of its filled states, over all its element's atoms, and its marks are the means around their 10% and 90% points. Its count includes its share of the bonds, so a formally empty shell has one too.", "Energies are from the Fermi level, and states are counted down to −12 eV, or −17 for La 5d, Sn 5s and Sn 5p. A shell may have gaps between its marks, so its centre is a mean and needn't be a level. Weight in a distant band can pull a mark far out, and the centre too.", "Densities of states are of both spins, and are converged to about 5%, except beside narrow peaks and in dips. Those at the Fermi level are averaged over about 0.1 eV, so beside a steep edge they take in its tail.", "The rest of the states lies in shells that aren't named, such as most elements' outer s, or in no orbital, as between the atoms. Most metals' empty p shells aren't projected on, so their neighbours' counts and shares take in part of that weight.", "The d shell of La is wide enough to take in part of the neighbours' states, so its weight in the filled states and at the Fermi level can be too high.", "The f shell of La is empty in the free atom, so its count is mixed in from other states, and its weight in the filled states and at the Fermi level depends much on the projection.", "These states are calculated without spin–orbit coupling, which would split Au 5d and Sn 5p.", "The remaining notes are on the crystal's structure and ground state.", "r²SCAN puts grey tin, the reference for Sn, about 0.1 eV per atom too far below white tin, the metal (against the real difference in Mehl et al., arXiv:2010.07168). So a metal's formation energy can be about 0.1 eV too high for each Sn atom, as our fit to measured intermetallics also finds, with a wide scatter. That changes its energy above the hull only where elemental Sn is a competing phase."], "structure": {"cell": {"a": 4.734, "b": 9.55, "c": 18.657}, "sites": [["La", "4g", 0, 0.246, 0], ["La", "4i", 0, 0, 0.2002], ["Au", "8l", 0, 0.254, 0.3537], ["Sn", "4i", 0, 0, 0.4246], ["Sn", "4j", 0.5, 0, 0.0744], ["Sn", "8l", 0, 0.3461, 0.1963]], "relaxed_in": "r²SCAN", "starting_structure": "a calculated one from the Alexandria database"}, "values": {"filled_shells": {"La 5d": {"electrons_per_atom": 2.2, "centre_eV": -2.58, "lower_mark_eV": -7.5, "upper_mark_eV": -0.5}, "La 4f": {"electrons_per_atom": 0.2, "centre_eV": -1.66, "lower_mark_eV": -5.4, "upper_mark_eV": -0.2}, "Au 5d": {"electrons_per_atom": 9.6, "centre_eV": -5.55, "lower_mark_eV": -6.5, "upper_mark_eV": -4.2}, "Sn 5s": {"electrons_per_atom": 1.5, "centre_eV": -7.76, "lower_mark_eV": -9.9, "upper_mark_eV": -2.9}, "Sn 5p": {"electrons_per_atom": 2.8, "centre_eV": -3.19, "lower_mark_eV": -6.9, "upper_mark_eV": -0.9}}, "states_at_the_fermi_level_per_eV_per_atom": 0.37, "mean_states_per_eV_per_atom_in_ranges_from_the_fermi_level": {"−1.5 to 0 eV": 0.39, "−0.3 to 0 eV": 0.32, "0 to 0.3 eV": 0.45, "0 to 1.5 eV": 1.61}, "shares_at_the_fermi_level_percent": {"La 5d": 36, "Sn 5p": 35, "Sn 5s": 8, "La 4f": 8, "Au 5d": 6, "the rest": 7}, "states_at_the_fermi_level_per_eV_per_atom_of_its_element": {"La 5d": 0.53, "La 4f": 0.12, "Au 5d": 0.092, "Sn 5s": 0.062, "Sn 5p": 0.26}}, "ground_state": {"method": "r²SCAN", "program": "our DFT code", "energy_above_hull_meV_per_atom": 45, "magnetic_order": "none"}, "notes_on_the_results": {"notes": ["Within 1.5 eV of the Fermi level the density of states, per eV and atom and averaged over about 0.1 eV, is highest (5.92) at +1.40 eV. Within 1.5 eV of the Fermi level it is lowest (0.30) at −0.20 eV.", "The remaining notes are on the crystal's structure and ground state.", "Another structure of this formula, one from Alexandria in space group P2_1/m, lies 33 meV per atom below the crystal."]}, "run_times": {"this_property": ["Our DFT code, r²SCAN single point with density of states (16 atoms, 8×8×8 k-mesh, 14×14×14 k-mesh for the density of states): 4.3 min on 16 vCPUs (Intel Xeon)."]}}